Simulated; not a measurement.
{"formula": "Sr2NdBiO6", "space_group": "P2_1/c", "property": "relaxed structure and formation energy", "method": {"name": "r²SCAN", "program": "our DFT code", "known_error": "On compounds of trivalent lanthanides with 4f in the core in our tests, it missed measured volumes by 1.5% and five formation enthalpies by 0.1 eV per atom on average. Its competing phases and elements may have used any of our builds. Put on one zero, their energies agreed within 0.13 meV per atom in nine of ten, but about one magnetic run in fifty ended in another state."}, "notes": ["A learned potential took the relaxation's first steps, and DFT finished it. No distortion of lower symmetry was looked for, except any that an order of spins or orbitals brings, so the crystal may be unstable against one.", "The values with spin–orbit coupling rest on a further run, with no atom moved. All the others leave it out. In our tests on four compounds of Pb, formation energies lay 0.12 eV per atom below measured enthalpies on average without the coupling, and 0.03 below with it.", "The hull is built from a list of measured and predicted phases of these elements, in the same method. Most of those were relaxed by a learned potential and then loosely by DFT, which in a few left the potential's cell as it was.", "A label such as O1 counts that element's sites, in the structure's order.", "Nd is calculated as trivalent, with its 4f electrons held in the core, so their moment and levels are left out. Its PAW file is pslibrary's, regenerated with an added f projector that was set by agreement with VASP.", "Holding 4f in the core leaves false steps in formation energy from one lanthanide to the next. In our tests against measurement, and relative to La₂O₃, the sesquioxides in plain r²SCAN are bound too weakly by 0.4 eV for each Pr, 0.25 for Nd and 0.1 for Sm, and too strongly by up to 0.1 for Tb to Er and 0.2 for Tm. Gd's and Lu's, with 4f in the valence, are 0.15 and 0.2 too weak on that scale. The steps are smaller in alloys. The energy above the hull mostly cancels these steps. A frozen 4f shell overstates the lanthanides' contraction. In our r²SCAN tests against measured cells, insulators' volumes were typically 2% too large with Pr or Nd and 1 to 2% too small with Dy to Tm, against 0.5% too large with Y, La or Lu.", "The gap in r²SCAN is usually too narrow, but the 4f levels that are left out, above all Pr's and Tb's, can really lie inside a wide gap, and make the real one narrower still.", "Its values with spin–orbit coupling are our DFT code's without it, plus the changes that VASP finds in r²SCAN, since our DFT code can't add it with our PAW files that hold 4f electrons in the core."], "caution": "Some of these results are doubtful; see the notes after them.", "structure": {"cell": {"a": 5.962, "b": 6.133, "c": 10.38, "beta": 124.77}, "sites": [["Sr", "4e", 0.263, 0.048, 0.7495], ["Nd", "2a", 0, 0, 0], ["Bi", "2d", 0.5, 0, 0.5], ["O", "4e", 0.1618, 0.0416, 0.2649], ["O", "4e", 0.2677, 0.6911, 0.0518], ["O", "4e", 0.3722, 0.217, 0.0583]], "relaxed_in": "r²SCAN", "before_relaxation": {"source": "a measured one from the Crystallography Open Database", "space_group": "P2_1/c", "cell": {"a": 5.948, "b": 6.101, "c": 10.349, "beta": 124.88}, "sites": [["Sr", "4e", 0.2602, 0.0458, 0.7495], ["Nd", "2a", 0, 0, 0], ["Bi", "2d", 0.5, 0, 0.5], ["O", "4e", 0.163, 0.038, 0.266], ["O", "4e", 0.264, 0.689, 0.049], ["O", "4e", 0.367, 0.216, 0.055]]}}, "values": {"formation_energy_eV_per_atom": -2.583, "energy_above_hull_meV_per_atom": 0, "band_gap_eV": 2.57, "gap_is_direct": false, "least_direct_gap_eV": 2.81, "density_g_per_cm3": 6.65, "volume_Å3_per_atom": 15.59, "magnetic_order_without_4f_moments": "none", "formation_energy_with_spin_orbit_eV_per_atom": -2.543, "band_gap_with_spin_orbit_eV": 2.56, "least_direct_gap_with_spin_orbit_eV": 2.83, "dimensions_of_bonding": 3, "is_polar": false, "nearest_neighbours_Å": {"Bi–O": 2.11, "Nd–O": 2.33, "Sr–O": 2.51}, "neighbours": {"Sr": "8 O at 2.51 to 3.06 Å [1 more O at 3.56 Å]", "Nd": "6 O (2 at 2.33 and 4 at 2.35 Å) [NdO₆ octahedron, angles 87 to 93°]", "Bi": "6 O (4 at 2.11 and 2 at 2.12 Å) [BiO₆ octahedron]", "O1": "1 Bi at 2.11 Å, 1 Nd at 2.35 Å and 2 Sr at 2.51 and 2.61 Å", "O2": "1 Bi at 2.11 Å, 1 Nd at 2.33 Å and 3 Sr (1 at 2.53, 1 at 2.84 and 1 at 3.05 Å)", "O3": "1 Bi at 2.12 Å, 1 Nd at 2.35 Å and 3 Sr (1 at 2.53, 1 at 2.81 and 1 at 3.06 Å)"}, "shortest_distances_of_other_pairs_Å": {"Sr–Nd": 3.5, "Sr–Bi": 3.5}, "lowest_mixture_of_other_formulas": [{"formula": "Sr4Bi2O9", "space_group": "P2_1/c", "share_of_atoms": 0.75, "formation_energy_eV_per_atom": -2.206, "structure_is_by_analogy": true}, {"formula": "Nd2O3", "space_group": "Ia-3", "share_of_atoms": 0.25, "formation_energy_eV_per_atom": -3.616, "structure_is_from": "the Materials Project"}], "energy_above_that_mixture_meV_per_atom": -25}, "measured": ["Measured at an unlisted temperature: a = 5.948 Å, b = 6.101 Å, c = 10.349 Å and β = 124.88° (Lenz and Müller-Buschbaum, Journal of the Less Common Metals, 1990; COD 2002486). The relaxed volume is 1.2% larger. In the measured cell, the relaxed fractional coordinates put every atom within 0.04 Å of its measured place.", "Measured: volume 15.40 Å³/atom (diffraction)."], "notes_on_the_results": {"notes": ["Through its 8 O, Sr shares faces with 1 Nd and 1 Bi, edges with 4 Sr, 2 Nd and 2 Bi, and corners with 6 Sr, 1 Nd and 1 Bi. Through its 6 O, Nd shares faces with 2 Sr, edges with 4 Sr, and corners with 2 Sr and 6 Bi. Through its 6 O, Bi shares faces with 2 Sr, edges with 4 Sr, and corners with 2 Sr and 6 Nd.", "The formation energy is relative to fcc Sr (ferromagnetic in r²SCAN, unlike the real metal; the moments lower that metal by about 8 meV per Sr atom), double hcp Nd, rhombohedral Bi and O₂ molecules.", "Learned potentials relaxed some other structures of this formula and put them higher, and DFT didn't calculate them, so one may still be lower. The nearest are in space groups Pn-3 and Fm-3m, and are estimated to lie about 45 and 145 meV per atom higher.", "The relaxed crystal is itself among the listed phases, one from the Materials Project, and the Materials Project or the COD lists a sample in its space group.", "No moments survive from a start with parallel spins.", "The band gap is indirect, from the zone-boundary point k = (0, 0.5, 0.5) to Γ. The least direct gap lies at Γ. Here k is in the reciprocal axes of the conventional cell.", "In VASP's r²SCAN, the gap with spin–orbit coupling is 2.55 eV, against 2.56 eV without it."]}, "run_times": {"relaxation_and_ground_state": ["The learned potential PET-OMat, first guess at the structure, which DFT may not use (20 atoms): 8 s on 4 vCPUs (Intel Xeon).", "Our DFT code, r²SCAN single point (20 atoms, 36 k-points, spin-polarised): 22 s on 4 vCPUs (AMD EPYC).", "Our DFT code, r²SCAN single point (20 atoms, 120 k-points): 8 s on 16 vCPUs (AMD EPYC).", "Our DFT code, r²SCAN relaxation (20 atoms, 36 k-points, 6 steps): 7 s on 16 vCPUs (AMD EPYC).", "Our DFT code, r²SCAN single point with band energies, 2 runs (20 atoms, 36 k-points): 7 s (bands at 25 k-points) and 15 s (bands at 97 k-points) on 16 vCPUs (AMD EPYC)."]}}